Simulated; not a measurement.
{"formula": "NaSm2CuS4", "space_group": "Cmcm", "property": "relaxed structure and formation energy", "method": {"name": "r²SCAN", "program": "our DFT code", "known_error": "On compounds of trivalent lanthanides with 4f in the core in our tests, it missed measured volumes by 1.5% and five formation enthalpies by 0.1 eV per atom on average. Its competing phases and elements may have used any of our builds. Put on one zero, their energies agreed within 0.13 meV per atom in nine of ten, but about one magnetic run in fifty ended in another state."}, "notes": ["A learned potential took the relaxation's first steps, and DFT finished it. No distortion of lower symmetry was looked for, except any that an order of spins or orbitals brings, so the crystal may be unstable against one.", "The hull is built from a list of measured and predicted phases of these elements, in the same method. Most of those were relaxed by a learned potential and then loosely by DFT, which in a few left the potential's cell as it was.", "A label such as S1 counts that element's sites, in the structure's order.", "The formation energy is relative to bcc Na, rhombohedral Sm, fcc Cu and orthorhombic S₈.", "Our list of phases has no other structure of this formula, so none was compared.", "Sm is calculated as trivalent, with its 4f electrons held in the core, so their moment and levels are left out. Its PAW file is pslibrary's, regenerated with an added f projector that was set by agreement with VASP.", "Holding 4f in the core leaves false steps in formation energy from one lanthanide to the next. The energy above the hull mostly cancels these steps. A frozen 4f shell overstates the lanthanides' contraction. In our r²SCAN tests against measured cells, insulators' volumes were typically 2% too large with Pr or Nd and 1 to 2% too small with Dy to Tm, against 0.5% too large with Y, La or Lu. Sm's empty 4f level may really lie below the conduction band, and narrow the gap.", "r²SCAN puts Cu's and Ag's filled d levels too high, so such a compound's gap is typically 0.6 to 1.1 eV too narrow, and can close."], "values": {"formation_energy_eV_per_atom": -1.847, "energy_above_hull_meV_per_atom": 19, "band_gap_eV": 1.08, "gap_is_direct": false, "least_direct_gap_eV": 1.16, "density_g_per_cm3": 4.7, "volume_Å3_per_atom": 22.76, "magnetic_order_without_4f_moments": "none", "dimensions_of_bonding": 3, "is_polar": false, "nearest_neighbours_Å": {"Cu–S": 2.33, "Sm–S": 2.75, "Na–S": 2.99}, "neighbours": {"Na": "6 S (2 at 2.99 and 4 at 3.13 Å) [NaS₆ trigonal prism; 2 more S at 3.75 Å]", "Sm": "6 S at 2.75 to 2.84 Å and 2 Cu at 3.25 Å [SmS₆ octahedron, angles 87 to 94°]", "Cu": "4 S (2 at 2.33 and 2 at 2.39 Å) and 4 Sm at 3.25 Å [CuS₄ tetrahedron, angles 102 to 112°]", "S1": "4 Sm at 2.82 Å", "S2": "2 Cu at 2.39 Å (112° apart), 2 Sm at 2.75 Å and 2 Na at 2.99 Å", "S3": "1 Cu at 2.33 Å, 3 Sm (2 at 2.77 and 1 at 2.84 Å) and 2 Na at 3.13 Å"}, "shortest_distances_of_other_pairs_Å": {"Na–Cu": 3.56, "Na–Na": 3.97, "Sm–Sm": 3.97, "Cu–Cu": 3.97}, "lowest_mixture_of_other_formulas": [{"formula": "SmCuS2", "space_group": "P2_1/c", "share_of_atoms": 0.5, "formation_energy_eV_per_atom": -1.621, "structure_is_from": "the Materials Project"}, {"formula": "NaSmS2", "space_group": "R-3m", "share_of_atoms": 0.5, "formation_energy_eV_per_atom": -2.111, "structure_is_from": "the Materials Project"}], "energy_above_that_mixture_meV_per_atom": 19}, "structure": {"cell": {"a": 3.971, "b": 13.261, "c": 13.83}, "sites": [["Na", "4c", 0, 0.1101, 0.25], ["Sm", "8f", 0, 0.3651, 0.0652], ["Cu", "4c", 0, 0.8414, 0.25], ["S", "4a", 0, 0, 0], ["S", "4c", 0, 0.4415, 0.25], ["S", "8f", 0, 0.2689, 0.6186]], "relaxed_in": "r²SCAN", "before_relaxation": {"source": "a calculated one from the Alexandria database", "space_group": "Cmcm", "cell": {"a": 3.98, "b": 13.322, "c": 13.881}, "sites": [["Na", "4c", 0, 0.1107, 0.25], ["Sm", "8f", 0, 0.3652, 0.0654], ["Cu", "4c", 0, 0.8417, 0.25], ["S", "4a", 0, 0, 0], ["S", "4c", 0, 0.4421, 0.25], ["S", "8f", 0, 0.2688, 0.6182]]}}, "notes_on_the_results": {"notes": ["Through its 6 S, Na shares faces with 2 Na, edges with 2 Sm and 3 Cu, and corners with 12 Sm and 2 Cu. Through its 6 S, Sm shares edges with 1 Na, 5 Sm and 2 Cu, and corners with 6 Na, 3 Sm (Sm–S–Sm 137 to 180°) and 1 Cu. Through its 4 S, Cu shares edges with 3 Na and 4 Sm, and corners with 2 Na, 2 Sm and 2 Cu (Cu–S–Cu 112°).", "No moments survive from a start with parallel spins.", "The band gap is indirect, from Γ to the zone-boundary point k = (0, 1, 0). The least direct gap lies at the zone-boundary point k = (0, 1, 0). Here k is in the reciprocal axes of the conventional cell."]}, "run_times": {"relaxation_and_ground_state": ["The learned potential PET-OMat, first guess at the structure, which DFT may not use (16 atoms): 7 s on 4 vCPUs (Intel Xeon).", "Our DFT code, r²SCAN single point (16 atoms, 24 k-points, spin-polarised): 28 s on 4 vCPUs (Intel Xeon).", "Our DFT code, r²SCAN single point (16 atoms, 180 k-points): 10 s on 16 vCPUs (Intel Xeon).", "Our DFT code, r²SCAN relaxation (16 atoms, 24 k-points, 6 steps): 40 s on 4 vCPUs (Intel Xeon).", "Our DFT code, r²SCAN single point with band energies (16 atoms, 24 k-points, bands at 82 k-points): 10 s on 16 vCPUs (Intel Xeon).", "Our DFT code, r²SCAN single point with band energies, 2 runs (16 atoms, 24 k-points): 22 s (bands at 10 k-points) and 32 s (bands at 21 k-points) on 4 vCPUs (Intel Xeon).", "Together these used 14 vCPU-minutes."]}}